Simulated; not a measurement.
{"formula": "HfGeSe", "space_group": "P4/nmm", "property": "Raman spectrum", "method": {"name": "harmonic modes at Γ, from force constants by perturbation theory in r²SCAN", "program": "The DFT code, with our own scripts for the modes and their symmetries", "known_error": "In our tests on 8 metals, half of 23 measured Raman lines were met within 2.1%, but three were 13 to 15% off."}, "notes": ["Only a few kinds of bond are examined in naming a mode's motion, so it may also stretch others.", "The lines' areas aren't calculated.", "The k-points can move a metal's low modes far: in our tests a denser mesh raised one by half in one metal, and made a large imaginary one real in another.", "The values leave out spin–orbit coupling."], "caution": "Some of these results are doubtful; see the notes after them.", "values": {"lines_allowed_by_symmetry": 6, "strongest_line_cm-1": null, "strongest_line_percent_of_area": null, "strongest_line_efficiency_1e-9_per_cm_per_sr": null, "total_efficiency_1e-9_per_cm_per_sr": null, "lines": [{"frequency_cm-1": 86, "symmetry": "Eg", "kinetic_energy_and_motion": "Hf 84%"}, {"frequency_cm-1": 142, "symmetry": "A1g", "kinetic_energy_and_motion": "Hf 80%, Se 20%"}, {"frequency_cm-1": 185, "symmetry": "Eg", "kinetic_energy_and_motion": "Se 53%, Ge 45%; stretches Ge–Ge and Hf–Se"}, {"frequency_cm-1": 189, "symmetry": "B1g", "kinetic_energy_and_motion": "Ge 100%"}, {"frequency_cm-1": 195, "symmetry": "A1g", "kinetic_energy_and_motion": "Se 80%, Hf 20%"}, {"frequency_cm-1": 206, "symmetry": "Eg", "kinetic_energy_and_motion": "Ge 51%, Se 35%; stretches Ge–Ge and Hf–Se"}], "optical_modes_by_where_symmetry_allows_them": {"Raman": "2A1g + B1g + 3Eg", "infrared": "2A2u + 2Eu"}}, "structure": {"origin_choice": 2, "cell": {"a": 3.705, "c": 8.227}, "sites": [["Hf", "2c", 0.25, 0.25, 0.2604], ["Ge", "2a", 0.75, 0.25, 0], ["Se", "2c", 0.25, 0.25, 0.621]], "relaxed_in": "r²SCAN", "starting_structure": "a measured one from the Crystallography Open Database"}, "ground_state": {"method": "r²SCAN", "program": "dft", "energy_above_hull_meV_per_atom": 0, "magnetic_order": "none"}, "notes_on_the_results": {"notes": ["In r²SCAN the crystal has no gap, so any laser would be in resonance.", "A separate calculation of its harmonic spectrum, by frozen waves, found no imaginary mode at its own wavevectors."]}, "run_times": {"this_property": ["r²SCAN DFPT Γ-point phonons with their ground state (6 atoms, 768 k-points): 3.7 min on 16 vCPUs (AMD EPYC)."]}}